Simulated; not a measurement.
{"formula": "Sc2O2S", "space_group": "P-3m1", "property": "Seebeck coefficient against doping and temperature", "of": {"carriers": "electrons"}, "method": {"name": "Boltzmann equation at a constant relaxation time, on r²SCAN's bands with spin–orbit coupling", "program": "The DFT code and BoltzTraP2 26.3.1", "known_error": "In our only tests with gaps over 1 eV in r²SCAN, on three oxides and TiCoSb, whose gaps reach 2.2 eV, it fell short of all 14 measured coefficients, typically by a third."}, "notes": ["BoltzTraP2 interpolated the bands from 151 k-points that symmetry leaves distinct, and misses further points near the edges by about 1 meV.", "Each mass is that of one parabolic band with as many electrons and the same conductivity or Seebeck coefficient.", "The values without an axis are for grains of all orientations side by side.", "While one sign of carrier conducts, the coefficient depends on how the relaxation time changes with energy, and not on its length. The second set of values has scattering in proportion to the density of states, which in doped crystals missed measurements by more, nearly always falling short, and sometimes had the wrong sign.", "The highest power factor is sought among the dopings of 10¹⁷ to 10²¹ per cm³ that give the coefficient the carriers' own sign, and leave the Fermi level within 0.5 eV of the gap.", "Doping only moves the Fermi level in the static crystal's bands, which is crude at 10²¹ per cm³. Phonon drag and polarons are left out, and whether the crystal can be so doped or so heated isn't calculated.", "The remaining notes are on the crystal's structure and ground state.", "The gap in r²SCAN is typically 20 to 30% too narrow, by our tests."], "values": {"net_doping_per_cm3": [1e+18, 1e+19, 1e+20, 1e+21], "seebeck_coefficient_microvolt_per_K": {"300 K": [-530, -333, -152, -41], "600 K": [-621, -423, -231, -80], "900 K": [-675, -477, -282, -112]}, "seebeck_coefficient_with_scattering_by_density_of_states_microvolt_per_K": {"300 K": [-478, -283, -112, -20], "600 K": [-568, -371, -182, -42], "900 K": [-619, -421, -228, -64]}, "seebeck_coefficient_by_axis_microvolt_per_K": {"a": {"300 K": [-530, -333, -151, -41], "600 K": [-621, -423, -231, -79], "900 K": [-674, -476, -282, -112]}, "c": {"300 K": [-530, -333, -152, -42], "600 K": [-621, -423, -231, -82], "900 K": [-675, -477, -282, -112]}}, "conductivity_over_relaxation_time_1e18_per_ohm_m_s": {"300 K": [0.034, 0.34, 3.3, 29], "600 K": [0.032, 0.32, 3.2, 28], "900 K": [0.03, 0.3, 3.0, 27]}, "conductivity_over_relaxation_time_by_axis_1e18_per_ohm_m_s": {"a": {"300 K": [0.039, 0.39, 3.8, 33], "600 K": [0.037, 0.37, 3.7, 32], "900 K": [0.035, 0.35, 3.5, 31]}, "c": {"300 K": [0.023, 0.23, 2.3, 20], "600 K": [0.022, 0.22, 2.2, 19], "900 K": [0.021, 0.21, 2.1, 19]}}, "fermi_level_above_the_conduction_band_bottom_eV": {"300 K": [-0.09, -0.03, 0.05, 0.25], "600 K": [-0.24, -0.12, 0.01, 0.24], "900 K": [-0.42, -0.24, -0.05, 0.22]}, "conductivity_mass_in_electron_masses": {"300 K": [0.83, 0.84, 0.85, 0.98], "600 K": [0.88, 0.88, 0.89, 1.0], "900 K": [0.93, 0.93, 0.94, 1.1]}, "seebeck_mass_in_electron_masses": {"300 K": [1.3, 1.3, 1.3, 1.4], "600 K": [1.3, 1.3, 1.3, 1.4], "900 K": [1.4, 1.4, 1.4, 1.4]}, "highest_power_factor_over_relaxation_time_1e10_W_per_m_K2_s": {"300 K": 7.7, "600 K": 21, "900 K": 35}, "doping_at_that_power_factor_per_cm3": {"300 K": 1e+20, "600 K": 3e+20, "900 K": 6e+20}, "seebeck_coefficient_at_that_power_factor_microvolt_per_K": {"300 K": -136, "600 K": -141, "900 K": -147}, "gap_of_these_bands_eV": 2.34}, "structure": {"cell": {"a": 3.531, "c": 6.257}, "sites": [["Sc", "2d", "1/3", "2/3", 0.2866], ["O", "2d", "1/3", "2/3", 0.6294], ["S", "1a", 0, 0, 0]], "relaxed_in": "r²SCAN", "starting_structure": "a calculated one from the Alexandria database"}, "ground_state": {"method": "r²SCAN", "program": "dft", "energy_above_hull_meV_per_atom": 7, "magnetic_order": "none"}, "notes_on_the_results": {"notes": ["The bands have a gap of 2.34 eV, against a gap of 2.37 eV without spin–orbit coupling.", "Within 0.3 eV of their bottom, the conduction bands have minima at K (2 valleys). Valleys with a barrier of under 15 meV between them count as one.", "The remaining notes are on the crystal's structure and ground state.", "The crystal lies 7 meV per atom above another structure of this formula, a measured one (COD 1537470) in space group P6_3/mmc."]}, "run_times": {"this_property": ["r²SCAN+SOC single point with band energies, 2 runs (5 atoms, 196 k-points): 8 s (bands at 18 k-points) and 12 s (bands at 76 k-points) on 4 vCPUs (AMD EPYC).", "r²SCAN+SOC single point with band energies (5 atoms, 196 k-points, bands at 97 k-points): 9 s on 16 vCPUs (Intel Xeon).", "BoltzTraP2, band interpolation and Boltzmann transport (5 atoms, 6 bands, 151 irreducible k-points): 7 s on 4 vCPUs (AMD EPYC).", "BoltzTraP2, band interpolation and search for valleys (5 atoms, 6 bands, 151 irreducible k-points): 4 s on 4 vCPUs (AMD EPYC).", "Together these used 4.5 vCPU-minutes."]}}